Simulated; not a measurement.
{"film": "amorphous In–Ga–Zn oxide (In:Ga:Zn = 4:1:1)", "defect": "an oxygen vacancy", "method": "Plane-wave PAW DFT in VASP 6.6.1, with the potentials In_d, Ga_d_GW, Zn, O and H, at 450 eV, in a periodic amorphous cell of about 72 metal atoms, made self-consistent at the one k-point (¼, ¼, ¼). Each run begins with a rough one in PBEsol, which in a charged cell gives a BRMIX warning, as it starts from neutral atoms. Every run is a single point at a structure that r²SCAN relaxed in our DFT code, in a cell that a learned potential had quenched. A defect's structure is a minimum from a search about one site. It needn't be the lowest there, nor its charge the stable one. The cell has one defect for about 100 O, and a uniform background cancels any charge. Its O are matched to the perfect film's by the least movement, which also names any vacant site, and a distance from the defect is from the nearest of that site and its H. The O K edge is the absorption of X-rays by one O's 1s electron, in the dipole approximation, as the mean of three polarisations. The cell is made self-consistent, without spin, with a whole 1s electron or half of one taken from that O and from the cell, in the meta-GGA r²SCAN or LAK. With that density held, the empty levels are found at four special k-points. A line's energy is its level, plus the cost in total energy of the whole hole in the same functional, plus one constant for each method, which puts crystalline ZnO's highest peak at 537.6 eV, the median of seven published spectra, which span 1.1 eV. Lines are Gaussians, 1 eV wide at half height, and there are no vibrations or excitations of a second electron. Everything is for 528 to 548 eV. The edge is where the cross-section first reaches 0.25 Mb, the mean energy is weighted by it, and a peak is a maximum that stands out by 3% of the highest. An initial-state shift is the depth of r²SCAN's 1s level with no hole, less the mean in the perfect cell. For that, the levels of the half of the atoms that lie furthest from the defect are aligned with the perfect cell's. The O is the hydroxyl's, or at a vacancy the one within 4 Å whose level the vacancy changes most, up or down. It's compared with the O at the same site of the perfect film. A film's spectrum would be the mean over all its O. The initial-state shifts aren't corrected for the charged defect's periodic images or background. In, Ga and Zn count as bonded to O within 2.65, 2.35 and 2.5 Å, and to H within 2.45, 2.2 and 2.25, and H to O within 1.3.", "film's_making": "The film is modelled by 7 cubic, periodic and stoichiometric cells of 174 atoms, with no surface and no hydrogen of their own. A learned potential cooled each from a melt, at 10 K/ps from 1,900 to 700 K, at no pressure. 1 more of this film's cells was dropped for beginning to crystallise. r²SCAN relaxed the cells to zero pressure, though a cube keeps a shear stress of about 1 GPa, and aged them: it put a vacancy (neutral, and +2) or a proton at each O, or a hydride beside each metal atom, relaxed, undid that and relaxed again, and kept any form that was over 0.04 eV lower with no O–O or metal–metal bond. A wider search can still find lower ones. A sputtered or ALD film isn't made so, and its structure may differ.", "known_errors": "At three sites in r²SCAN with a whole hole, a 3×3×3 mesh in place of the four k-points changed the cross-section by 1% on average, and moved the edge and peaks by at most 0.1 eV, though a faint peak can come or go. No larger cell was tried, and no second code has repeated a spectrum.", "lab_check": "Six measured peaks of crystalline β-Ga₂O₃, In₂O₃ and Mg(OH)₂ were compared with our nearest ones. On the scale that we had fixed beforehand, from the highest peaks of ZnO and MgO, r²SCAN's with a whole hole were 1.0 eV off on average, or 30% of the peaks' spacing, which misses our bar of 15%. That matched different peaks of MgO, so after seeing the spectra we set the scale here on ZnO alone. On it the miss is 0.5 eV (15%) with a whole hole in either functional, which is no fresh test. Half a hole does as well on the oxides, but gives no separate first peak in the hydroxide. The heights weren't checked, and we found no measured spectrum of a film like these or of a defect.", "series": "O K edges: oxygen vacancies in amorphous In–Ga–Zn oxide (In:Ga:Zn = 4:1:1)", "cell": {"name": "cell 1, site 134, from a later search", "atoms_with_no_defect": "In48 Ga12 Zn12 O102", "side_Å": 13.16, "film's_density_g/cm³": 6.37}, "charge": "+2", "metals_about_the_vacant_site_in_the_perfect_film": "In3Ga", "atoms_within_4_Å_of_the_defect_or_described_below,_by_their_numbers_in_this_cell,_xyz_in_Å": "the vacant site: 0.00 0.00 0.00; O 90: 0.27 -0.57 1.67; Ga 54: -1.40 0.20 1.83; O 107: 1.24 2.10 0.40; O 146: -2.25 -0.89 0.56; In 6: -0.30 2.35 -0.96; In 18: -1.19 -2.06 -1.07; In 43: 2.52 0.48 0.55; Zn 71: 0.91 -2.35 1.08; O 75: -1.29 2.01 1.48; O 96: 0.89 -1.80 -2.04; O 120: -2.10 -0.60 -2.10; O 110: 0.13 1.39 -2.73; O 158: 2.59 -1.73 0.15; O 137: -2.32 2.22 -0.87; O 131: -0.22 -3.54 0.10; O 152: 3.17 0.78 -1.44; In 45: 0.50 2.71 2.27; In 4: -3.45 0.43 -0.87; In 42: 1.80 0.11 -3.12; In 8: 1.24 -0.75 3.61; O 105: 2.99 -0.24 2.50; Ga 51: 2.74 -2.33 -1.61", "O": "atom 146", "is": "the most changed O within 4 Å", "neighbours_(and_how_many_O_each_metal_has)": "Ga at 1.89 Å (4 O), Ga at 1.89 Å (4 O), In at 2.27 Å (5 O), In at 2.28 Å (6 O)", "from_the_defect_Å": 2.49, "in_the_perfect_film": "Ga at 1.86 Å (5 O), Ga at 1.89 Å (5 O), In at 2.23 Å (6 O), In at 2.29 Å (6 O)", "moved_from_there_Å": 0.18, "initial-state_shift_in_r²SCAN_eV": 0.89, "of_which_the_change_from_the_perfect_film_eV": 0.47, "absorption_in_the_perfect_film": {"cross-section_in_Mb_at_every_0.5_eV_from_528_eV": {"r²SCAN, whole hole": "0.00 0.00 0.00 0.00 0.00 0.00 0.01 0.03 0.07 0.14 0.25 0.41 0.70 0.99 1.07 0.99 0.81 0.76 0.88 0.91 0.89 0.98 1.06 0.90 0.77 0.75 0.67 0.60 0.55 0.46 0.37 0.30 0.26 0.25 0.25 0.25 0.24 0.25 0.26 0.27 0.31", "r²SCAN, half a hole": "0.00 0.00 0.00 0.00 0.00 0.01 0.03 0.06 0.11 0.17 0.25 0.40 0.65 0.82 0.92 0.90 0.77 0.75 0.87 1.01 1.12 1.25 1.17 1.02 1.05 1.04 0.93 0.87 0.78 0.63 0.49 0.39 0.36 0.34 0.33 0.31 0.30 0.30 0.30 0.33 0.35", "LAK, whole hole": "0.00 0.00 0.00 0.00 0.00 0.00 0.01 0.03 0.07 0.14 0.25 0.40 0.68 0.96 1.03 0.97 0.79 0.75 0.85 0.87 0.85 0.92 1.00 0.86 0.74 0.72 0.66 0.58 0.54 0.47 0.38 0.30 0.26 0.25 0.24 0.24 0.24 0.24 0.25 0.26 0.30"}, "peaks_in_eV_(and_Mb)": {"r²SCAN, whole hole": "535.0 (1.07), 538.9 (1.06)", "r²SCAN, half a hole": "535.2 (0.93), 538.6 (1.26), 540.2 (1.06)", "LAK, whole hole": "535.0 (1.03), 538.9 (1.00)"}, "edge_eV": {"r²SCAN, whole hole": 532.98, "r²SCAN, half a hole": 533.01, "LAK, whole hole": 533.01}, "mean_energy_eV": {"r²SCAN, whole hole": 538.81, "r²SCAN, half a hole": 539.23, "LAK, whole hole": 538.82}}, "absorption_with_the_defect": {"cross-section_in_Mb_at_every_0.5_eV_from_528_eV": {"r²SCAN, whole hole": "0.00 0.00 0.00 0.00 0.00 0.00 0.01 0.03 0.09 0.21 0.39 0.57 0.75 1.00 1.13 1.01 0.78 0.72 0.81 0.93 0.94 0.99 1.05 0.87 0.65 0.61 0.62 0.54 0.47 0.44 0.39 0.33 0.27 0.24 0.24 0.25 0.26 0.26 0.26 0.26 0.27", "r²SCAN, half a hole": "0.00 0.00 0.00 0.00 0.00 0.01 0.03 0.07 0.15 0.26 0.40 0.53 0.68 0.85 1.01 0.94 0.74 0.70 0.84 1.01 1.18 1.37 1.33 1.06 0.89 0.88 0.82 0.73 0.66 0.60 0.52 0.41 0.34 0.31 0.32 0.33 0.32 0.31 0.29 0.30 0.31", "LAK, whole hole": "0.00 0.00 0.00 0.00 0.00 0.00 0.01 0.03 0.10 0.22 0.40 0.56 0.74 0.96 1.08 0.97 0.76 0.70 0.81 0.90 0.89 0.93 0.99 0.83 0.63 0.59 0.60 0.52 0.45 0.43 0.39 0.33 0.28 0.24 0.23 0.24 0.25 0.26 0.25 0.25 0.26"}, "peaks_in_eV_(and_Mb)": {"r²SCAN, whole hole": "535.0 (1.13), 538.9 (1.05)", "r²SCAN, half a hole": "535.1 (1.02), 538.7 (1.39)", "LAK, whole hole": "535.0 (1.08), 538.9 (0.99)"}, "edge_eV": {"r²SCAN, whole hole": 532.61, "r²SCAN, half a hole": 532.45, "LAK, whole hole": 532.58}, "mean_energy_eV": {"r²SCAN, whole hole": 538.62, "r²SCAN, half a hole": 539.01, "LAK, whole hole": 538.61}}, "change_from_the_perfect_film_eV": {"edge": {"r²SCAN, whole hole": -0.37, "r²SCAN, half a hole": -0.56, "LAK, whole hole": -0.43}, "mean energy": {"r²SCAN, whole hole": -0.19, "r²SCAN, half a hole": -0.23, "LAK, whole hole": -0.21}}, "run_times": ["r²SCAN ground state, with core levels and field gradients, in VASP, 2 runs (173 to 174 atoms): 469 to 475 s each on 16 vCPUs (AMD EPYC, Intel Xeon).", "r²SCAN single point with a core hole, and its absorption at that density, in VASP, 2 runs (173 to 174 atoms): 2,409 to 2,410 s each on 16 vCPUs (Intel Xeon).", "r²SCAN single point with half a core hole, and its absorption at that density, in VASP, 2 runs (173 to 174 atoms): 2,050 to 2,133 s each on 16 vCPUs (AMD EPYC, Intel Xeon).", "LAK single point with a core hole, and its absorption at that density, in VASP, 2 runs (173 to 174 atoms): 2,488 to 2,522 s each on 16 vCPUs (AMD EPYC, Intel Xeon).", "LAK ground state, with core levels and field gradients, in VASP, 2 runs (173 to 174 atoms): 956 to 957 s each on 16 vCPUs (AMD EPYC)."]}